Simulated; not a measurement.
{"formula": "BeAl2O4", "space_group": "Pnma", "property": "relaxed structure and ground state", "method": {"name": "SCAN", "program": "VASP 6.6.1", "in_general": "The crystal is relaxed with density functional theory in VASP, a plane-wave PAW code, using SCAN, a meta-GGA functional, with spin. DFT starts from a learned potential's guess (PET-MAD or PET-OMat) where that lies near the starting structure, and from the starting structure too where the guess goes far. A few collinear magnetic orders are tried wherever a moment survives, and the relaxation keeps the starting symmetry unless such an order lowers it. All this is at 0 K, for perfectly ordered crystals, without zero-point energy, spin–orbit coupling, a Hubbard U or long-range dispersion forces. VASP gives the energies, forces and stresses, and our own optimiser moves the atoms and the cell, with the stress corrected for the finite cutoff."}, "structure": {"cell": {"a": 9.381, "b": 5.463, "c": 4.414}, "sites": [["Be", "4c", 0.0925, 0.25, 0.4333], ["Al", "4a", 0, 0, 0], ["Al", "4c", 0.2724, 0.25, 0.9948], ["O", "4c", 0.0902, 0.25, 0.7868], ["O", "4c", 0.4329, 0.25, 0.2417], ["O", "8d", 0.1631, 0.0156, 0.2565]], "relaxed_in": "SCAN", "starting_structure": "a measured one from the Crystallography Open Database", "before_relaxation": {"space_group": "Pnma", "cell": {"a": 9.396, "b": 5.471, "c": 4.424}, "sites": [["Be", "4c", 0.0929, 0.25, 0.4333], ["Al", "4a", 0, 0, 0], ["Al", "4c", 0.2731, 0.25, 0.9949], ["O", "4c", 0.0901, 0.25, 0.7874], ["O", "4c", 0.433, 0.25, 0.2422], ["O", "8d", 0.1631, 0.0154, 0.2568]]}}, "values": {"volume_Å3_per_atom": 8.08, "density_g_per_cm3": 3.73, "formation_energy_eV_per_atom": -3.287, "band_gap_eV": 7.4, "least_direct_gap_eV": 7.4, "magnetic_order": "none"}, "measured": ["Measured at 298 K: a = 9.396 Å, b = 5.471 Å and c = 4.424 Å (Hazen and Finger, Physics and Chemistry of Minerals, 1987; COD 9005861). The relaxed volume is 0.5% smaller. In the measured cell, the relaxed fractional coordinates put every atom within 0.01 Å of its measured place."], "notes_on_the_results": {"notes": ["Relaxed BeAl₂O₄: space group Pnma, 28 atoms in the primitive cell, 8.08 Å³ per atom, 3.73 g/cm³", "Neighbours: Be has 4 O (1 at 1.56, 2 at 1.64 and 1 at 1.68 Å) [BeO₄ tetrahedron, angles 98 to 119°]. Al1 has 6 O (2 at 1.86, 2 at 1.89 and 2 at 1.91 Å) [AlO₆ octahedron, angles 83 to 97°]. Al2 has 6 O at 1.86 to 2.01 Å [AlO₆ octahedron, angles 79 to 100°]. O1 has 1 Be at 1.56 Å and 3 Al (2 at 1.86 and 1 at 1.94 Å). O2 has 1 Be at 1.68 Å and 3 Al (1 at 1.86 and 2 at 1.89 Å). O3 has 1 Be at 1.64 Å and 3 Al (1 at 1.89, 1 at 1.91 and 1 at 2.01 Å). The shortest Be–Al distance is 2.51 Å, Al–Al 2.73 Å and Be–Be 3.29 Å.", "Formation energy: −3.287 eV per atom, from hcp Be (space group P6_3/mmc), fcc Al (space group Fm-3m) and O₂ molecules.", "Magnetism: no moments survive from a start with parallel spins.", "Band gap (SCAN): 7.40 eV, direct, at Γ."]}, "run_times": {"this_calculation": ["VASP, SCAN single point, 2 runs (28 atoms): 3.7 min (24 k-points, spin-polarised, light settings) and 5.0 min (80 k-points) on 4 vCPUs (AMD EPYC).", "The learned potential PET-OMat, finite-difference Hessian to precondition DFT's relaxation (28 atoms): 14 s on 4 vCPUs (AMD EPYC).", "VASP, SCAN relaxation (28 atoms, 24 k-points, 3 steps): 2.9 min on 16 vCPUs (AMD EPYC).", "VASP, SCAN single point with band energies (28 atoms, 48 k-points, bands at 90 k-points): 8.6 min on 16 vCPUs (AMD EPYC).", "Together these used 3.7 vCPU-hours."]}}